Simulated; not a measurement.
{"formula": "VNi6Sn", "space_group": "P4/mmm", "property": "Mössbauer parameters", "of": {"nucleus": "119Sn"}, "method": {"name": "r²SCAN", "program": "dft", "known_error": "In our tests its isomer shifts missed 27 measured ones by 0.12 mm/s on average, and its splittings were typically a quarter off, and too large for tin(II)."}, "notes": ["The parameters are for atoms at rest. Velocities are for the γ ray of 23.87 keV. The splitting has the sign of eQVzz, for the excited level's tabulated quadrupole moment Q of −132 mb (Stone, IAEA, INDC(NDS)-0833, 2021).", "The isomer shift is against CaSnO₃ or SnO₂, from the density at the nucleus by a straight line that is fitted to the measured shifts of 27 sites. How well it ranks similar crystals hasn't been tested.", "Spin–orbit coupling is left out, which can move the gradients at and beside Sn. In our tests it moved some heavy elements' by next to nothing, and Bi's in Bi₂Se₃ by over half."], "structure": {"cell": {"a": 3.614, "c": 7.172}, "sites": [["V", "1a", 0, 0, 0], ["Ni", "1c", 0.5, 0.5, 0], ["Ni", "1d", 0.5, 0.5, 0.5], ["Ni", "4i", 0, 0.5, 0.2316], ["Sn", "1b", 0, 0, 0.5]], "relaxed_in": "r²SCAN", "starting_structure": "a calculated one from the Alexandria database"}, "values": {"sites": {"Sn": {"isomer_shift_mm_per_s": 1.35, "quadrupole_splitting_mm_per_s": -0.14, "Vzz_1e21_V_per_m2": 1.66, "asymmetry": 0, "Vzz_axis": "along c"}}}, "ground_state": {"method": "r²SCAN", "program": "dft", "energy_above_hull_meV_per_atom": 12, "magnetic_order": "none"}, "notes_on_the_results": {"notes": ["By Löwdin's projections, Sn's valence shell holds 1.46 s and 3.17 p electrons, of which the p orbital along the axis of Vzz holds 1.09 electrons, and the two across it 1.04 each on average. These counts move charge from anions to cations, so they compare only between sites with like neighbours, and to about 0.03 electron. In our tests an imbalance of under 0.2 electron followed the gradient poorly. In a few test crystals an s electron was worth about +3.6 mm/s of shift, and a p electron −0.4."]}, "run_times": {"this_property": ["r²SCAN single point with electric field gradients (8 atoms, 4,096 k-points): 26 s on 16 vCPUs (AMD EPYC).", "r²SCAN single point with electric field gradients (8 atoms, 1,960 k-points): 40 s on 4 vCPUs (AMD EPYC).", "r²SCAN single point (8 atoms, 968 k-points): 30 s on 4 vCPUs (AMD EPYC).", "Together these used 12 vCPU-minutes."]}}